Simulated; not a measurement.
{"formula": "AgMnI4", "space_group": "I-4", "property": "plasma frequency and Fermi velocity", "method": {"name": "r²SCAN+U+rVV10 (U = 1.7 eV on Mn)", "program": "The DFT code and BoltzTraP2 26.3.1", "known_error": "In our tests on 28 metals, its plasma frequencies missed the measured ones by 13% in the median and were mostly too high, most of all in the magnets Fe and FeSn, at 1.7 and 2.6 times the measured."}, "notes": ["BoltzTraP2 interpolated the bands from 456 irreducible k-points. The sums over the Fermi surface are at 300 K, without spin–orbit coupling. The plasma frequency is Drude's, unscreened. All electrons are taken to have one mean free path λ, which isn't calculated. Correlations that make electrons heavier are left out.", "These figures depend on the U, and this method can leave a real Mott insulator metallic.", "These are the figures of the magnetic order that is given, and can change much with that order.", "The remaining notes are on the crystal's structure and ground state.", "r²SCAN+U+rVV10 can choose the wrong magnetic order, or give one to a crystal that really has none."], "caution": "The crystal's structure or ground state is in some doubt; see the notes after the results.", "structure": {"cell": {"a": 6.144, "c": 11.591}, "sites": [["Ag", "2a", 0, 0, 0], ["Mn", "2c", 0, 0.5, 0.25], ["I", "8g", 0.2401, 0.2179, 0.3729]], "relaxed_in": "r²SCAN+U+rVV10 (U = 1.7 eV on Mn)", "starting_structure": "a calculated one from the Alexandria database"}, "values": {"plasma_frequency_eV": 1.95, "rms_fermi_velocity_1e5_m_per_s": 2.73, "resistivity_times_mean_free_path_1e-16_ohm_m2": 40.5, "lowest_plasma_frequency_eV": 1.85, "highest_plasma_frequency_eV": 1.99, "resistivity_times_mean_free_path_along_best_axis_1e-16_ohm_m2": 38.3, "resistivity_times_mean_free_path_along_worst_axis_1e-16_ohm_m2": 45.7, "spin_polarisation_of_current_percent": 100}, "ground_state": {"method": "r²SCAN+U+rVV10", "program": "dft", "energy_above_hull_meV_per_atom": 104, "magnetic_order": "ferromagnetic"}, "notes_on_the_results": {"notes": ["The plasma frequency is 1.99 eV in the ab plane and 1.85 along c, with a root mean square of 1.95.", "The resistivity times λ is 38.3 × 10⁻¹⁶ Ω m² in the ab plane and 45.7 along c, with a harmonic mean of 40.5.", "The mean plasma frequency is 1.95 eV for the majority spin and 0.01 eV for the minority spin, which add in squares. In these sums the two spins have 0.71 and 0.00 states per eV and atom. With one relaxation time, the current's spin polarisation is 100%, in favour of the majority spin.", "The remaining notes are on the crystal's structure and ground state.", "The Mn ions lie on a symmetry axis and, by a rough count from the net moment, may have their d level partly filled. Uniform strains that split it led to no clearly lower state, but no run started from a Jahn–Teller distortion that alternates from ion to ion. So r²SCAN+U+rVV10 could have missed a gap that needs such a distortion, or an order of the orbitals or charges.", "The crystal comes out as a metal with its U, which suits insulators: a U favours moments, and an order of charges or orbitals that would open a gap can be missed."]}, "run_times": {"this_property": ["r²SCAN+U+rVV10 single point with band energies, 5 runs (6 atoms, 8×8×8 k-mesh, spin-polarised): from 12 s (bands at 67 k-points) to 91 s (bands at 320 k-points) on 16 vCPUs, summing to 3.1 min.", "BoltzTraP2, band interpolation and Boltzmann transport, 3 runs (6 atoms, 8 bands): from 3 s (67 irreducible k-points) to 6 s (456 irreducible k-points) on 4 vCPUs (AMD EPYC), summing to 12 s.", "Together these used 50 vCPU-minutes."]}}